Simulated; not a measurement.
{"formula": "Tl2Sc2TeS6", "space_group": "C2/m", "property": "lattice thermal conductivity", "of": {"temperature_K": 600}, "method": {"name": "the phonons' Boltzmann equation with three-phonon, four-phonon and isotope scattering, and wave-like tunnelling between branches, on forces from r²SCAN+rVV10", "program": "The DFT code, phono3py 4.13 and FourPhonon 1.3, with our own scripts for the force constants", "known_error": "In our tests near 300 K, some in PBEsol, crystals that were too anharmonic for this method or had imaginary modes came out at 0.3 to 4 times the measured value."}, "notes": ["The crystal is taken as perfectly ordered, and any mixing of its elements on one kind of site, as in a solid solution, would usually lower the conductivity, and greatly if their masses differ widely.", "Wavevectors q are in the reciprocal axes of the conventional cell. After ≡ comes the shortest equivalent one.", "The vibrations are calculated without spin–orbit coupling, which can shift them with such heavy atoms.", "The remaining notes are on the crystal's structure and ground state.", "The gap in r²SCAN+rVV10 is typically 20 to 30% too narrow, by our tests.", "With spin–orbit coupling a gap in r²SCAN+rVV10 is usually too narrow, so it needn't be nearer the real one than the gap without."], "caution": "Some of these results are doubtful; see the notes after them.", "values": {"conductivity_W_per_m_K": null}, "structure": {"cell": {"a": 6.553, "b": 11.343, "c": 7.774, "beta": 106.49}, "sites": [["Tl", "4g", 0, 0.1669, 0], ["Sc", "4h", 0, 0.3323, 0.5], ["Te", "2c", 0, 0, 0.5], ["S", "4i", 0.2757, 0, 0.3079], ["S", "8j", 0.2352, 0.1687, 0.6926]], "relaxed_in": "r²SCAN+rVV10", "starting_structure": "a calculated one from the Alexandria database"}, "ground_state": {"method": "r²SCAN+rVV10", "program": "dft", "energy_above_hull_meV_per_atom": 19, "magnetic_order": "none"}, "notes_on_the_results": {"notes": ["The conductivity isn't settled, since at 600 K the calculated widths of its phonons are on average 8.3% of their frequencies, and we trust this perturbation theory only up to 8%. Without four-phonon scattering, whose calculated rates are unsure once they are so high, the mean width would be 5.5%. The fitted force constants give no imaginary phonon.", "The solution itself came to 0.72 W/(m K), as a mean over directions. That and the figures below may be far off, and count as no values. In our tests, crystals that were too anharmonic mostly came out at 0.4 to 0.9 times their measured conductivities, but CuI at 4 times. The force constants were fitted to the forces in 128 randomly displaced supercells, with Born charges found by perturbation theory with r²SCAN.", "By direction, the solution came to 0.88 W/(m K) along a, 0.86 along b and 0.46 along c, and its principal values are 0.41, 0.86 and 0.88. The lowest lies 3° from the normal to a and b.", "The heat capacity is 1.62 MJ/(m³ K). In displacements as large as classical thermal motion's, the cubic forces are 26% of the harmonic ones. The strongest bonds set that figure, which says little of a loosely held atom. Over all the modes, most of which carry little heat, the phonons' widths are on average 8.3% of their frequencies, and would be 5.5% without four-phonon scattering. Four-phonon collisions make 27% of the scattering of those that carry the heat.", "Half of the heat is carried by phonons below 68 cm⁻¹, and nine tenths below 272, in a spectrum that reaches 348. Half is carried by free paths of over 2.1 nm, in modes that hold 2.6% of the heat capacity. Half is carried by phonons that are faster than 1.7 km/s, and half by those that live longer than 1.1 ps. These medians follow whichever modes still carry the heat, so more scattering can raise them. Those figures are of the mean over directions. In the worst one, half of the heat is carried by modes that hold 0.18% of the heat capacity, and the carriers' velocities have a median component that way of 1.3 km/s, and their lifetimes a median of 6.1 ps. In the best, those are 2.6%, 1.3 km/s and 0.97 ps.", "By frequency, in steps of 50 cm⁻¹ from zero, the shares of the heat are 43, 20, 11, 8, 5 and 8%, with 4% above 300. By branch, counted from the lowest at each wavevector, the first 6 carry 13, 17, 10, 1, 1 and 1%, and the other 27 together 57%.", "These are the 8 modes with the largest shares of the heat on this mesh of 810 wavevectors, each with its number of equivalent wavevectors, its frequency, speed and lifetime, and their joint share: branch 3 at q = (0, 0, 1/9), ×2, 18 cm⁻¹, 3.6 km/s, 24 ps, 4.0%; branch 2 at q = (1/9, 0, −1/9), ×2, 14 cm⁻¹, 2.0 km/s, 49 ps, 3.0%; branch 1 at q = (0, 1/5, 1/9), ×4, 17 cm⁻¹, 2.3 km/s, 15 ps, 2.0%; branch 2 at q = (0, 1/5, 1/9), ×4, 17 cm⁻¹, 2.0 km/s, 19 ps, 2.0%; branch 2 at q = (0, 1/5, 0), ×2, 16 cm⁻¹, 2.4 km/s, 14 ps, 1.4%; branch 2 at q = (1/9, 0, 0), ×2, 15 cm⁻¹, 2.3 km/s, 15 ps, 1.3%; branch 2 at q = (1/9, 1/5, 0), ×4, 19 cm⁻¹, 1.9 km/s, 12 ps, 1.2%; branch 3 at q = (0, 1/5, 1/9), ×4, 28 cm⁻¹, 3.0 km/s, 5.0 ps, 1.2%. The modes nearest Γ also stand for the longer waves that the mesh misses, so their shares, and those of the lowest frequencies, depend on the mesh. The four-phonon rates are sampled at random, so the lifetime and share of a mode that is scattered mostly that way can be far off.", "It would be 30% higher without four-phonon scattering, the same with one isotope of each element, and the same by relaxation times, which treat every collision as resisting the flow. Tunnelling between modes gives 40% of it, or 0.29 W/(m K), which is left out of the shares of the heat above. Our own correction for the longest sound waves, which phono3py's mesh samples poorly, gives 6% of the conductivity. In grains of 100 nm, whose walls scatter every phonon, it is 0.67 W/(m K), or 93% as much. That includes 0.29 W/(m K) of tunnelling, which was calculated again with the walls' scattering added to the modes' widths. Of the heat in those grains, tunnelling aside, half is carried below 78 cm⁻¹ and nine tenths below 278, and the lowest three branches carry 34%. With tunnelling, the conductivity within such a grain is 0.83 W/(m K) along a, 0.83 along b and 0.40 along c. Tunnelling isn't calculated again for the mean values without four-phonon scattering and with one isotope of each element, but is held at 0.29 W/(m K).", "By the fitted force constants, the lowest optical mode at Γ is 38 cm⁻¹, moving the atoms mostly along c, with 100% of its kinetic energy on Tl; and the lowest mode of the waves that double the cell, at the zone-boundary point q = (1, 0, 0) ≡ (0, 1, 0), is 26 cm⁻¹, moving the atoms mostly along a, with 95% of its kinetic energy on Tl. Under 40 cm⁻¹ the fit can be off by tens of cm⁻¹, and can hide a weak instability. A mode can be low because its atoms are heavy, so these shares needn't show which atom is held most loosely.", "At 600 K its phonons are strongly damped. Heat then also shifts their frequencies, which is left out, and can change the value by a third or more.", "A separate calculation of its harmonic spectrum, by frozen waves, found no imaginary mode at its own wavevectors."]}, "run_times": {"this_property": ["Drawing of randomly displaced supercells: 1 s on 4 vCPUs (AMD EPYC).", "r²SCAN+rVV10 single point, 132 runs: from 7 s (33 atoms, 2×2×2 k-mesh) to 31 s (33 atoms, 3×3×3 k-mesh) on 16 vCPUs, summing to 32 min.", "r²SCAN DFPT permittivity and Born charges with their ground state (11 atoms, 63 k-points, further k-points of its own for the field's response): 54 s on 16 vCPUs (Intel Xeon).", "phono3py and FourPhonon, phonon Boltzmann transport with three-phonon scattering and randomly sampled four-phonon processes, after a fit of force constants to given forces (11 atoms, 810 three-phonon q-points): 5.0 min on 16 vCPUs (AMD EPYC).", "Together these used 10 vCPU-hours."]}}